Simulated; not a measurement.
{"material": "ScCu on InAs(110)", "family": "metallic compounds on III–V and II–VI semiconductors", "design": {"semiconductor": "InAs", "face": "(110)", "contact": "ScCu"}, "name": "ScCu on InAs(110)", "semiconductor": "InAs", "semiconductor_face": "(110)", "contact": "ScCu", "contact_structure": "relaxed from COD 1523972", "contact_space_group": "Pm-3m", "spin": "none, so any magnetic order is left out", "terminating_element": null, "segregated_element": null, "method": "Periodic cells of alternating semiconductor and contact, each with two interfaces and its own orientation of the contact, which takes the strain. The learned potential PET-MAD chose each cell's endings and arrangement. Our DFT code then relaxed all but the semiconductor's middle in r²SCAN (PAW, 480 eV). A barrier joins r²SCAN's Fermi level to the bulk's HSE06 band edges through the electrostatic potential in that middle, with spin–orbit coupling in the valence edge. It and the interface energy are means of the cell's two interfaces. The interface energy is against the bulk semiconductor and the strained contact, whose strain energy is the learned potential's, at the chemical potentials given, which are in the middle of any range that is left free, and against the pure element for any added atoms. That with no reservoir has each cell at the potentials that favour it least, of those that the two crystals allow. A relaxation has settled once its forces are under 0.12 eV/Å and the next step promises under 0.03 eV, or once they are under 0.35 eV/Å and two steps have gained under 0.03 eV.", "check_against_measurements": {"summary": "This method failed its comparison with measurements on such contacts. Against 47 published barriers of cleanly laid contacts on III–V crystals, nearly all pure metals and two on an antimony-covered face, it was 0.30 eV off (root mean square), and 0.19 eV too low on average. The difference between two contacts on one crystal was 0.22 eV off, which is worse than the 0.17 eV of predicting none, though the difference between two semiconductors under one metal did beat that. These compounds, the ordered alloys and interface energies are unchecked. So these values are this method's, and aren't known to be a real contact's.", "properties": {}}, "notes": ["arsenic's chemical potential is against its layers as r²SCAN relaxed them, which lie much further apart than in grey arsenic", "every interface is clean and at 0 K; the search lets the outer 3 to 4 Å of each crystal mix, which for a reactive metal can take up most or all of the contact, as that may be only 11 Å thick", "the search is short and can miss the lowest arrangement, and the barriers have no image lowering or band bending", "the k-mesh is shifted to leave out the zone's centre, so states at a band's very edge aren't sampled; a negative barrier means that the Fermi level lies in the band, and its size is rough", "VASP supplied the band edges' small steps from the k-mesh to the true extrema, and the spin–orbit shift"], "caution": "Some of these results are doubtful; see the notes after them.", "electron_barrier_eV": -0.67, "hole_barrier_eV": 0.92, "hse06_band_gap_eV": 0.25, "interface_energy_J_per_m2": -1.16, "interface_energy_with_no_reservoir_J_per_m2": -0.74, "values_are": "means over the cells", "cells_without_a_result": 0, "barrier_standard_error_eV": 0.11, "barrier_standard_error_is": "from the difference between a cell's two interfaces", "chemical_potentials_against_the_elements_eV": {"In": -0.39, "As": -0.39, "Sc": -0.29, "Cu": -0.29}, "cells": [{"contact_face": "(110)", "contact_strains_percent": [-5.6, -5.6], "area_angstrom2": 52.8, "formula": "As27Cu20In24Sc26", "electron_barrier_eV": -0.56, "hole_barrier_eV": 0.81, "interface_energy_J_per_m2": -1.36, "rough_electron_barriers_at_the_semiconductors_upper_and_lower_faces_from_the_field_in_its_middle_eV": [-0.38, -0.74], "depth_of_the_deepest_atom_whose_bonding_differs_from_the_bulks_angstrom": 4.3, "k_mesh": [4, 4, 1], "largest_force_eV_per_angstrom": 0.062, "relaxation_settled": true, "thickest_mixed_layer_angstrom": 3.4, "contact_atoms": 46, "contact_atoms_over_3.6_angstrom_from_the_semiconductors": 27, "structure_from_the_learned_potential": {"lattice_angstrom": [[4.319, 6.108, 0.0], [-4.319, 6.108, 0.0], [2.73, 2.38, 41.522]], "species": ["Cu", "Cu", "Cu", "Sc", "Sc", "Cu", "Sc", "Sc", "Cu", "Cu", "Cu", "Sc", "Sc", "As", "Cu", "As", "Sc", "Sc", "As", "In", "Sc", "As", "In", "As", "In", "As", "In", "In", "As", "In", "As", "As", "In", "In", "As", "In", "As", "In", "As", "In", "As", "In", "As", "In", "As", "In", "As", "In", "As", "In", "As", "In", "As", "In", "As", "In", "As", "In", "As", "As", "In", "Sc", "In", "As", "In", "Sc", "In", "Sc", "As", "As", "Sc", "Sc", "As", "Sc", "Sc", "Sc", "Cu", "Sc", "Cu", "Cu", "Cu", "Cu", "Cu", "Cu", "Cu", "Sc", "Sc", "Sc", "Sc", "Cu", "Cu", "Cu", "Cu", "Sc", "Sc", "Sc", "Sc"], "cartesian_positions_angstrom": [[0.541, 9.534, -19.18], [0.529, 6.57, -19.361], [0.561, 3.639, -19.39], [-1.399, 1.949, -18.718], [2.471, 5.052, -18.292], [-3.774, 6.115, -19.163], [-1.395, 5.01, -18.359], [-1.896, 8.078, -18.251], [0.811, 7.505, -17.263], [0.124, 0.734, -16.824], [0.398, 3.218, -16.887], [0.517, 10.208, -16.57], [0.933, 5.535, -15.427], [-1.457, 4.575, -15.626], [-1.864, 9.495, -15.608], [-0.019, 7.998, -15.091], [-2.476, 6.891, -14.58], [2.785, 8.184, -14.789], [3.58, 5.632, -14.777], [0.825, 3.329, -13.432], [-0.196, 9.473, -12.901], [-1.915, 7.587, -11.861], [-0.081, 0.238, -11.976], [2.059, 7.97, -12.057], [0.322, 5.884, -11.993], [-0.025, 10.722, -9.85], [-2.154, 9.14, -9.608], [-2.13, 3.129, -9.71], [0.052, 4.607, -9.681], [4.292, 6.09, -7.568], [2.164, 7.662, -7.6], [-2.154, 7.575, -7.531], [0.034, 6.117, -7.514], [-2.16, 9.162, -5.399], [0.0, 10.689, -5.399], [-2.16, 3.054, -5.399], [0.0, 4.581, -5.399], [-4.319, 6.108, -3.239], [-2.16, 7.635, -3.239], [0.0, 6.108, -3.239], [2.16, 7.635, -3.239], [2.16, 3.054, -1.08], [0.0, 10.689, -1.08], [-2.16, 3.054, -1.08], [0.0, 4.581, -1.08], [-4.319, 6.108, 1.08], [-2.16, 7.635, 1.08], [0.0, 6.108, 1.08], [2.16, 7.635, 1.08], [-2.16, 9.162, 3.239], [0.0, 10.689, 3.239], [-2.16, 3.054, 3.239], [0.0, 4.581, 3.239], [-4.319, 6.108, 5.399], [-2.16, 7.635, 5.399], [0.0, 6.108, 5.399], [2.16, 7.635, 5.399], [-2.036, 9.133, 7.531], [-0.081, 4.413, 7.564], [0.093, 10.805, 7.582], [2.064, 8.653, 7.872], [-2.244, 5.171, 9.415], [3.664, 6.52, 9.526], [-1.278, 7.726, 9.619], [0.858, 5.484, 9.782], [1.406, 8.115, 11.043], [-0.952, 9.982, 11.288], [1.019, 2.009, 11.487], [-1.02, 3.847, 11.549], [3.247, 6.812, 12.782], [0.979, 5.244, 12.823], [-3.021, 5.175, 12.814], [-1.028, 7.092, 12.83], [-1.033, 3.021, 14.364], [-1.062, 9.205, 14.421], [3.324, 6.082, 15.305], [1.114, 7.896, 15.716], [-1.067, 6.086, 15.314], [-3.195, 7.924, 15.737], [1.102, 4.373, 15.576], [1.134, 10.442, 15.583], [-1.038, 10.398, 17.16], [-1.044, 1.811, 17.1], [-1.039, 4.296, 17.174], [-1.037, 7.888, 17.134], [1.13, 6.044, 17.759], [1.111, 9.121, 18.072], [-3.199, 6.046, 17.807], [1.131, 3.016, 18.067], [1.124, 5.993, 20.698], [1.092, 8.872, 20.89], [-3.189, 5.887, 20.811], [-3.191, 8.656, 20.809], [-1.026, 7.368, 19.946], [-1.034, 10.402, 20.141], [3.259, 7.402, 19.882], [-1.021, 4.352, 20.072]]}, "structure_relaxed_in_r2scan": {"lattice_angstrom": [[4.319, 6.108, 0.0], [-4.319, 6.108, 0.0], [2.748, 2.377, 41.55]], "species": ["Cu", "Cu", "Cu", "Sc", "Sc", "Cu", "Sc", "Sc", "Cu", "Cu", "Cu", "Sc", "Sc", "As", "Cu", "As", "Sc", "Sc", "As", "In", "Sc", "As", "In", "As", "In", "As", "In", "In", "As", "In", "As", "As", "In", "In", "As", "In", "As", "In", "As", "In", "As", "In", "As", "In", "As", "In", "As", "In", "As", "In", "As", "In", "As", "In", "As", "In", "As", "In", "As", "As", "In", "Sc", "In", "As", "In", "Sc", "In", "Sc", "As", "As", "Sc", "Sc", "As", "Sc", "Sc", "Sc", "Cu", "Sc", "Cu", "Cu", "Cu", "Cu", "Cu", "Cu", "Cu", "Sc", "Sc", "Sc", "Sc", "Cu", "Cu", "Cu", "Cu", "Sc", "Sc", "Sc", "Sc"], "cartesian_positions_angstrom": [[0.512, 9.51, -19.212], [0.509, 6.721, -19.398], [0.552, 3.489, -19.399], [-1.459, 1.975, -18.609], [2.409, 5.065, -18.356], [-3.788, 6.192, -19.154], [-1.345, 5.039, -18.466], [-1.87, 8.093, -18.212], [0.758, 7.395, -17.218], [0.089, 0.716, -16.806], [0.428, 3.189, -16.901], [0.517, 10.183, -16.626], [0.975, 5.476, -15.348], [-1.424, 4.556, -15.777], [-1.83, 9.45, -15.601], [0.045, 7.97, -15.073], [-2.449, 6.874, -14.597], [2.836, 8.192, -14.807], [3.635, 5.61, -14.782], [0.849, 3.287, -13.39], [-0.227, 9.461, -12.954], [-1.943, 7.593, -11.802], [-0.101, 0.259, -12.044], [2.025, 7.996, -12.046], [0.298, 5.898, -12.051], [-0.026, 10.756, -9.813], [-2.15, 9.172, -9.598], [-2.143, 3.141, -9.722], [0.042, 4.629, -9.698], [4.288, 6.097, -7.575], [2.162, 7.676, -7.582], [-2.157, 7.588, -7.514], [0.034, 6.113, -7.538], [-2.16, 9.162, -5.399], [0.0, 10.689, -5.399], [-2.16, 3.054, -5.399], [0.0, 4.581, -5.399], [-4.319, 6.108, -3.239], [-2.16, 7.635, -3.239], [0.0, 6.108, -3.239], [2.16, 7.635, -3.239], [2.16, 3.054, -1.08], [0.0, 10.689, -1.08], [-2.16, 3.054, -1.08], [0.0, 4.581, -1.08], [-4.319, 6.108, 1.08], [-2.16, 7.635, 1.08], [0.0, 6.108, 1.08], [2.16, 7.635, 1.08], [-2.16, 9.162, 3.239], [0.0, 10.689, 3.239], [-2.16, 3.054, 3.239], [0.0, 4.581, 3.239], [-4.319, 6.108, 5.399], [-2.16, 7.635, 5.399], [0.0, 6.108, 5.399], [2.16, 7.635, 5.399], [-2.049, 9.149, 7.532], [-0.091, 4.396, 7.529], [0.068, 10.801, 7.564], [2.01, 8.653, 7.9], [-2.267, 5.174, 9.414], [3.659, 6.469, 9.582], [-1.25, 7.717, 9.581], [0.839, 5.48, 9.758], [1.396, 8.121, 10.984], [-0.952, 9.964, 11.338], [1.022, 1.998, 11.436], [-1.006, 3.825, 11.522], [3.246, 6.813, 12.726], [0.966, 5.268, 12.793], [-2.989, 5.2, 12.812], [-1.005, 7.129, 12.775], [-1.032, 3.033, 14.383], [-1.046, 9.191, 14.464], [3.31, 6.099, 15.245], [1.122, 7.849, 15.73], [-1.048, 6.097, 15.274], [-3.192, 7.839, 15.729], [1.108, 4.381, 15.558], [1.139, 10.49, 15.562], [-1.034, 10.45, 17.149], [-1.037, 1.752, 17.149], [-1.041, 4.305, 17.139], [-1.034, 7.845, 17.172], [1.128, 6.026, 17.762], [1.105, 9.141, 18.038], [-3.196, 6.036, 17.827], [1.142, 3.027, 18.025], [1.128, 5.88, 20.718], [1.093, 9.003, 20.899], [-3.186, 5.808, 20.822], [-3.187, 8.778, 20.817], [-1.003, 7.369, 20.041], [-1.055, 10.395, 20.083], [3.256, 7.412, 19.982], [-1.014, 4.362, 19.992]]}}, {"contact_face": "(100)", "contact_strains_percent": [0.1, -5.6], "area_angstrom2": 79.1, "formula": "As40Cu32In34Sc40", "electron_barrier_eV": -0.87, "hole_barrier_eV": 1.12, "interface_energy_J_per_m2": -0.91, "k_mesh": [4, 2, 1], "largest_force_eV_per_angstrom": 0.075, "relaxation_settled": true, "thickest_mixed_layer_angstrom": 3.7, "contact_atoms": 72, "contact_atoms_over_3.6_angstrom_from_the_semiconductors": 36, "structure_from_the_learned_potential": {"lattice_angstrom": [[0.0, 6.108, 0.0], [-12.957, 0.0, 0.0], [-0.625, 0.957, 41.032]], "species": ["Cu", "Cu", "Cu", "Cu", "Cu", "Cu", "Cu", "As", "Cu", "As", "Sc", "Sc", "Sc", "Sc", "Sc", "Sc", "Sc", "As", "As", "As", "As", "As", "In", "In", "In", "In", "In", "As", "In", "As", "As", "In", "As", "In", "As", "In", "As", "In", "As", "In", "As", "In", "As", "In", "As", "In", "As", "In", "As", "In", "As", "In", "As", "In", "As", "In", "As", "In", "As", "In", "As", "In", "As", "In", "As", "In", "As", "In", "As", "In", "As", "In", "As", "In", "As", "In", "As", "In", "As", "In", "As", "In", "Sc", "Sc", "In", "As", "Sc", "As", "As", "As", "Sc", "Sc", "Sc", "Sc", "Sc", "Sc", "As", "In", "Cu", "Cu", "Cu", "Cu", "Cu", "Cu", "Cu", "Cu", "Sc", "Sc", "Sc", "Sc", "Sc", "Sc", "Sc", "Sc", "Cu", "Cu", "Cu", "Cu", "Cu", "Cu", "Cu", "Cu", "Sc", "Sc", "Sc", "Sc", "Sc", "Sc", "Sc", "Sc", "Cu", "Cu", "Cu", "Cu", "Cu", "Cu", "Cu", "Cu", "Sc", "Sc", "Sc", "Sc", "Sc", "Sc", "Sc", "Sc"], "cartesian_positions_angstrom": [[-5.085, 2.09, -14.421], [-8.861, 4.798, -14.494], [-11.708, 4.757, -14.411], [-4.876, 4.504, -14.161], [-2.052, 4.695, -14.269], [-11.532, 2.23, -14.142], [-2.386, 2.073, -13.984], [-8.778, 2.321, -14.129], [-10.25, 0.338, -13.419], [-5.752, 0.333, -12.807], [0.01, 0.147, -12.44], [-7.049, 4.046, -12.625], [-0.402, 3.309, -12.464], [-10.2, 4.079, -12.243], [-3.354, 5.503, -12.172], [-4.44, 2.524, -11.904], [-8.242, 0.91, -11.812], [-11.018, 1.625, -11.503], [-2.06, 1.505, -11.495], [-8.561, 4.827, -10.031], [-12.914, 4.765, -9.995], [-4.369, 4.482, -9.852], [-6.673, 2.845, -9.871], [-2.075, 3.205, -9.4], [-10.79, 3.255, -9.328], [-4.368, 6.037, -7.604], [-8.559, 6.076, -7.576], [-6.471, 1.548, -7.596], [-0.003, 6.091, -7.58], [-2.169, 1.448, -7.503], [-10.759, 1.457, -7.485], [-10.797, 3.054, -5.399], [0.0, 4.581, -5.399], [-6.478, 3.054, -5.399], [-8.638, 4.581, -5.399], [-2.16, 3.054, -5.399], [-4.319, 4.581, -5.399], [-8.638, 0.0, -3.239], [-10.797, 1.527, -3.239], [-4.319, 0.0, -3.239], [-6.478, 1.527, -3.239], [0.0, 0.0, -3.239], [-2.16, 1.527, -3.239], [-6.478, 3.054, -1.08], [-8.638, 4.581, -1.08], [-2.16, 3.054, -1.08], [-4.319, 4.581, -1.08], [-10.797, 3.054, -1.08], [0.0, 4.581, -1.08], [-4.319, 0.0, 1.08], [-6.478, 1.527, 1.08], [0.0, 0.0, 1.08], [-2.16, 1.527, 1.08], [-8.638, 0.0, 1.08], [-10.797, 1.527, 1.08], [-2.16, 3.054, 3.239], [-4.319, 4.581, 3.239], [-10.797, 3.054, 3.239], [0.0, 4.581, 3.239], [-6.478, 3.054, 3.239], [-8.638, 4.581, 3.239], [0.0, 0.0, 5.399], [-2.16, 1.527, 5.399], [-8.638, 0.0, 5.399], [-10.797, 1.527, 5.399], [-4.319, 0.0, 5.399], [-6.478, 1.527, 5.399], [-10.791, 3.144, 7.424], [-0.047, 4.538, 7.518], [-2.19, 3.008, 7.549], [-8.592, 4.596, 7.549], [-6.476, 3.024, 7.594], [-4.335, 4.585, 7.681], [-8.628, 0.147, 9.558], [-10.831, 1.666, 9.591], [-12.799, 5.814, 9.762], [-2.048, 1.396, 9.767], [-4.396, 0.078, 9.802], [-6.476, 1.714, 9.986], [-1.851, 3.639, 11.275], [-8.931, 4.523, 11.681], [-11.746, 3.483, 11.802], [-10.78, 0.414, 11.86], [-1.941, 0.332, 12.32], [-6.386, 3.166, 12.433], [-4.584, 5.524, 12.47], [-7.204, 0.179, 12.612], [-9.212, 1.961, 13.253], [-2.656, 2.59, 13.693], [-12.49, 5.738, 13.759], [-9.878, 4.59, 14.48], [-4.526, 1.027, 14.733], [-4.685, 4.109, 14.951], [-11.092, 1.586, 15.096], [-1.102, 4.152, 15.198], [-7.554, 2.13, 15.281], [-7.272, 5.351, 15.232], [-1.19, 1.104, 15.603], [-11.878, 5.405, 16.388], [-3.037, 5.661, 16.639], [-9.37, 6.106, 16.726], [-2.948, 2.81, 16.869], [-5.598, 6.037, 16.94], [-12.336, 2.914, 16.937], [-5.507, 2.496, 16.958], [-9.525, 2.701, 16.936], [-4.27, 4.301, 18.536], [-1.098, 4.401, 18.371], [-10.786, 4.33, 18.503], [-7.509, 4.306, 17.904], [-4.209, 1.203, 18.778], [-1.036, 1.308, 18.469], [-10.83, 1.181, 18.577], [-7.549, 1.289, 18.413], [-6.12, 5.685, 19.965], [-2.548, 5.739, 20.206], [-12.518, 5.755, 20.176], [-8.936, 5.691, 19.969], [-6.08, 2.92, 19.992], [-2.553, 2.899, 20.19], [-12.511, 2.905, 20.125], [-8.99, 2.922, 20.026], [-4.346, 4.298, 21.769], [-1.06, 4.337, 21.934], [-10.706, 4.311, 21.725], [-7.494, 4.342, 21.849], [-4.351, 1.232, 21.936], [-1.07, 1.266, 21.727], [-10.741, 1.239, 21.747], [-7.493, 1.259, 21.712], [-6.1, 6.048, 23.642], [-2.527, 6.008, 23.571], [-12.581, 6.031, 23.535], [-8.968, 6.076, 23.594], [-6.102, 2.606, 23.669], [-2.588, 2.65, 23.433], [-12.506, 2.69, 23.374], [-8.996, 2.672, 23.373], [-4.232, 4.301, 24.875], [-1.057, 4.285, 25.186], [-10.845, 4.394, 24.752], [-7.555, 4.356, 25.085], [-4.278, 1.247, 25.281], [-1.078, 1.347, 25.397], [-10.815, 1.396, 24.984], [-7.605, 1.315, 25.704]]}, "structure_relaxed_in_r2scan": {"lattice_angstrom": [[0.0, 6.108, 0.0], [-12.957, 0.0, 0.0], [-0.609, 0.941, 40.966]], "species": ["Cu", "Cu", "Cu", "Cu", "Cu", "Cu", "Cu", "As", "Cu", "As", "Sc", "Sc", "Sc", "Sc", "Sc", "Sc", "Sc", "As", "As", "As", "As", "As", "In", "In", "In", "In", "In", "As", "In", "As", "As", "In", "As", "In", "As", "In", "As", "In", "As", "In", "As", "In", "As", "In", "As", "In", "As", "In", "As", "In", "As", "In", "As", "In", "As", "In", "As", "In", "As", "In", "As", "In", "As", "In", "As", "In", "As", "In", "As", "In", "As", "In", "As", "In", "As", "In", "As", "In", "As", "In", "As", "In", "Sc", "Sc", "In", "As", "Sc", "As", "As", "As", "Sc", "Sc", "Sc", "Sc", "Sc", "Sc", "As", "In", "Cu", "Cu", "Cu", "Cu", "Cu", "Cu", "Cu", "Cu", "Sc", "Sc", "Sc", "Sc", "Sc", "Sc", "Sc", "Sc", "Cu", "Cu", "Cu", "Cu", "Cu", "Cu", "Cu", "Cu", "Sc", "Sc", "Sc", "Sc", "Sc", "Sc", "Sc", "Sc", "Cu", "Cu", "Cu", "Cu", "Cu", "Cu", "Cu", "Cu", "Sc", "Sc", "Sc", "Sc", "Sc", "Sc", "Sc", "Sc"], "cartesian_positions_angstrom": [[-5.134, 2.105, -14.402], [-8.876, 4.858, -14.428], [-11.721, 4.767, -14.401], [-4.92, 4.499, -14.122], [-2.038, 4.695, -14.238], [-11.532, 2.276, -14.156], [-2.431, 2.107, -13.948], [-8.81, 2.363, -14.123], [-10.311, 0.368, -13.392], [-5.742, 0.338, -12.817], [-0.03, 0.126, -12.463], [-7.074, 4.079, -12.575], [-0.419, 3.275, -12.512], [-10.246, 4.076, -12.196], [-3.354, 5.504, -12.174], [-4.41, 2.546, -11.93], [-8.221, 0.929, -11.874], [-11.076, 1.625, -11.488], [-2.066, 1.483, -11.451], [-8.493, 4.896, -10.044], [-12.883, 4.775, -10.042], [-4.358, 4.47, -9.833], [-6.662, 2.857, -9.844], [-2.043, 3.219, -9.439], [-10.737, 3.263, -9.338], [-4.347, 6.044, -7.642], [-8.573, 6.061, -7.615], [-6.475, 1.538, -7.566], [0.003, 6.074, -7.64], [-2.156, 1.463, -7.501], [-10.762, 1.46, -7.465], [-10.797, 3.054, -5.399], [0.0, 4.581, -5.399], [-6.478, 3.054, -5.399], [-8.638, 4.581, -5.399], [-2.16, 3.054, -5.399], [-4.319, 4.581, -5.399], [-8.638, 0.0, -3.239], [-10.797, 1.527, -3.239], [-4.319, 0.0, -3.239], [-6.478, 1.527, -3.239], [0.0, 0.0, -3.239], [-2.16, 1.527, -3.239], [-6.478, 3.054, -1.08], [-8.638, 4.581, -1.08], [-2.16, 3.054, -1.08], [-4.319, 4.581, -1.08], [-10.797, 3.054, -1.08], [0.0, 4.581, -1.08], [-4.319, 0.0, 1.08], [-6.478, 1.527, 1.08], [0.0, 0.0, 1.08], [-2.16, 1.527, 1.08], [-8.638, 0.0, 1.08], [-10.797, 1.527, 1.08], [-2.16, 3.054, 3.239], [-4.319, 4.581, 3.239], [-10.797, 3.054, 3.239], [0.0, 4.581, 3.239], [-6.478, 3.054, 3.239], [-8.638, 4.581, 3.239], [0.0, 0.0, 5.399], [-2.16, 1.527, 5.399], [-8.638, 0.0, 5.399], [-10.797, 1.527, 5.399], [-4.319, 0.0, 5.399], [-6.478, 1.527, 5.399], [-10.798, 3.144, 7.47], [-0.046, 4.56, 7.517], [-2.186, 3.02, 7.58], [-8.593, 4.603, 7.537], [-6.462, 3.04, 7.616], [-4.323, 4.607, 7.664], [-8.608, 0.16, 9.579], [-10.827, 1.641, 9.586], [-12.837, 5.807, 9.824], [-2.058, 1.414, 9.746], [-4.387, 0.096, 9.838], [-6.467, 1.72, 9.973], [-1.834, 3.626, 11.279], [-8.938, 4.502, 11.648], [-11.786, 3.456, 11.796], [-10.774, 0.39, 11.852], [-1.914, 0.344, 12.343], [-6.332, 3.107, 12.501], [-4.55, 5.562, 12.503], [-7.196, 0.107, 12.681], [-9.228, 1.928, 13.279], [-2.661, 2.604, 13.682], [-12.464, 5.712, 13.74], [-9.896, 4.585, 14.489], [-4.497, 1.038, 14.775], [-4.674, 4.128, 14.975], [-11.097, 1.547, 15.124], [-1.101, 4.179, 15.218], [-7.548, 2.112, 15.307], [-7.285, 5.32, 15.263], [-1.216, 1.111, 15.566], [-11.875, 5.392, 16.384], [-3.05, 5.648, 16.64], [-9.391, 6.12, 16.736], [-2.947, 2.839, 16.864], [-5.614, 6.03, 16.95], [-12.334, 2.932, 16.922], [-5.514, 2.472, 16.944], [-9.52, 2.691, 16.923], [-4.278, 4.294, 18.541], [-1.105, 4.395, 18.407], [-10.796, 4.332, 18.494], [-7.536, 4.283, 17.912], [-4.22, 1.21, 18.768], [-1.045, 1.327, 18.457], [-10.823, 1.21, 18.586], [-7.552, 1.282, 18.419], [-6.149, 5.663, 19.906], [-2.561, 5.733, 20.193], [-12.51, 5.757, 20.15], [-8.922, 5.675, 19.94], [-6.093, 2.935, 19.973], [-2.555, 2.918, 20.207], [-12.51, 2.91, 20.13], [-8.981, 2.937, 20.02], [-4.331, 4.332, 21.773], [-1.044, 4.342, 21.903], [-10.7, 4.317, 21.726], [-7.48, 4.342, 21.846], [-4.357, 1.269, 21.914], [-1.068, 1.263, 21.679], [-10.739, 1.255, 21.73], [-7.495, 1.264, 21.7], [-6.106, 6.079, 23.649], [-2.517, 6.025, 23.533], [-12.585, 6.051, 23.514], [-8.957, 6.106, 23.599], [-6.11, 2.59, 23.684], [-2.588, 2.643, 23.365], [-12.504, 2.683, 23.322], [-8.973, 2.662, 23.362], [-4.224, 4.3, 24.859], [-1.05, 4.294, 25.108], [-10.844, 4.426, 24.719], [-7.552, 4.379, 25.052], [-4.275, 1.248, 25.242], [-1.081, 1.337, 25.314], [-10.832, 1.406, 24.938], [-7.606, 1.32, 25.627]]}}, {"contact_face": "(110)", "contact_strains_percent": [-5.6, -5.6], "area_angstrom2": 79.1, "formula": "As39Cu33In35Sc39", "electron_barrier_eV": -0.59, "hole_barrier_eV": 0.84, "interface_energy_J_per_m2": -1.2, "rough_electron_barriers_at_the_semiconductors_upper_and_lower_faces_from_the_field_in_its_middle_eV": [-0.31, -0.87], "depth_of_the_deepest_atom_whose_bonding_differs_from_the_bulks_angstrom": 4.5, "k_mesh": [4, 4, 1], "largest_force_eV_per_angstrom": 0.052, "relaxation_settled": true, "thickest_mixed_layer_angstrom": 4.4, "contact_atoms": 72, "contact_atoms_over_3.6_angstrom_from_the_semiconductors": 35, "structure_from_the_learned_potential": {"lattice_angstrom": [[4.319, 6.108, 0.0], [-8.638, 6.108, 0.0], [1.17, -0.228, 41.055]], "species": ["Cu", "Cu", "Sc", "Cu", "Sc", "Sc", "Cu", "Cu", "Sc", "Sc", "Sc", "Cu", "Cu", "Cu", "As", "Cu", "Sc", "Sc", "Sc", "Sc", "In", "As", "As", "Sc", "In", "As", "Sc", "Sc", "As", "As", "In", "In", "As", "As", "As", "In", "In", "In", "In", "As", "In", "As", "In", "As", "In", "As", "In", "As", "In", "As", "In", "As", "In", "As", "In", "As", "In", "As", "In", "As", "In", "As", "In", "As", "In", "As", "In", "As", "In", "As", "In", "As", "In", "As", "In", "As", "As", "In", "In", "As", "In", "In", "In", "In", "As", "In", "As", "In", "Sc", "Sc", "As", "As", "Sc", "In", "Sc", "As", "As", "Sc", "As", "Sc", "Cu", "Cu", "As", "Sc", "Sc", "Cu", "As", "Cu", "Cu", "Cu", "Sc", "Sc", "Sc", "Sc", "Sc", "Sc", "Cu", "Cu", "Cu", "Cu", "Cu", "Cu", "Sc", "Sc", "Sc", "Sc", "Sc", "Sc", "Cu", "Cu", "Cu", "Cu", "Cu", "Cu", "Sc", "Sc", "Sc", "Sc", "Sc", "Sc", "Cu", "Cu", "Cu", "Cu", "Cu", "Cu"], "cartesian_positions_angstrom": [[-5.327, 7.506, -15.974], [0.687, 9.571, -15.788], [-0.329, 6.881, -15.478], [2.092, 5.548, -15.973], [1.022, 3.107, -15.408], [-1.809, 11.017, -15.332], [-3.998, 12.543, -15.714], [-2.638, 8.432, -15.92], [-4.696, 9.896, -15.095], [-3.393, 6.033, -14.862], [2.577, 7.838, -14.768], [-1.286, 4.34, -14.572], [-6.616, 7.228, -13.824], [-2.525, 9.088, -13.521], [-1.638, 6.799, -12.898], [0.082, 2.713, -12.939], [0.159, 8.768, -13.126], [-4.336, 7.701, -12.139], [0.847, 5.539, -12.732], [-4.297, 11.841, -12.569], [-5.545, 5.154, -12.475], [-6.17, 9.575, -12.888], [2.46, 7.686, -11.942], [-2.048, 4.343, -11.918], [-2.672, 9.522, -10.445], [-4.016, 5.617, -10.174], [-0.266, 2.05, -9.692], [-1.649, 6.869, -10.033], [0.059, 4.707, -10.065], [-4.236, 11.55, -9.863], [0.456, 8.939, -9.927], [2.694, 3.312, -10.042], [-2.174, 1.718, -7.74], [-6.548, 7.868, -7.668], [-2.106, 7.664, -7.578], [-4.387, 6.237, -7.516], [0.116, 6.031, -7.562], [0.032, 0.137, -7.314], [-2.16, 9.162, -5.399], [-4.319, 4.581, -5.399], [-6.478, 9.162, -5.399], [-4.319, 10.689, -5.399], [-2.16, 3.054, -5.399], [0.0, 4.581, -5.399], [-4.319, 6.108, -3.239], [-2.16, 7.635, -3.239], [-8.638, 6.108, -3.239], [-6.478, 7.635, -3.239], [0.0, 6.108, -3.239], [-2.16, 1.527, -3.239], [-2.16, 9.162, -1.08], [-4.319, 4.581, -1.08], [-6.478, 9.162, -1.08], [-4.319, 10.689, -1.08], [-2.16, 3.054, -1.08], [0.0, 4.581, -1.08], [-4.319, 6.108, 1.08], [-2.16, 7.635, 1.08], [-8.638, 6.108, 1.08], [-6.478, 7.635, 1.08], [0.0, 6.108, 1.08], [-2.16, 1.527, 1.08], [-2.16, 9.162, 3.239], [-4.319, 4.581, 3.239], [-6.478, 9.162, 3.239], [-4.319, 10.689, 3.239], [-2.16, 3.054, 3.239], [0.0, 4.581, 3.239], [-4.319, 6.108, 5.399], [-2.16, 7.635, 5.399], [-8.638, 6.108, 5.399], [-6.478, 7.635, 5.399], [0.0, 6.108, 5.399], [-2.16, 1.527, 5.399], [2.088, 3.082, 7.46], [-4.248, 4.517, 7.547], [-4.328, 10.602, 7.56], [-2.026, 3.04, 7.6], [-2.068, 9.046, 7.632], [0.003, 4.724, 7.657], [-0.211, 6.704, 9.495], [-6.956, 7.436, 9.553], [-4.449, 6.03, 9.638], [3.464, 5.467, 9.873], [-2.125, 1.729, 9.983], [-2.644, 8.18, 10.396], [1.897, 3.464, 11.377], [-2.874, 10.78, 11.572], [0.055, 1.367, 12.062], [-5.244, 7.368, 12.206], [-4.288, 4.817, 12.145], [-0.796, 7.01, 12.373], [-2.996, 2.534, 12.537], [-0.551, 4.315, 12.526], [-2.762, 6.193, 13.964], [-3.704, 8.992, 13.86], [2.574, 6.294, 13.541], [2.229, 3.695, 14.114], [-6.996, 7.113, 14.357], [-5.829, 4.48, 14.415], [-4.248, 11.438, 14.907], [-4.813, 7.292, 15.32], [-3.358, 3.097, 15.283], [0.425, 6.525, 14.974], [-0.69, 1.69, 15.67], [-1.026, 4.214, 15.182], [-1.744, 6.163, 16.489], [-3.676, 9.518, 16.266], [2.416, 2.748, 16.521], [-4.1, 5.188, 16.363], [-6.715, 6.196, 17.205], [3.394, 5.131, 17.846], [-0.924, 8.633, 17.397], [0.48, 4.349, 17.554], [-2.388, 3.52, 17.926], [-3.871, 7.373, 18.015], [-1.306, 6.052, 18.794], [-0.152, 1.784, 18.414], [1.188, 6.882, 18.445], [-2.928, 9.957, 18.585], [-6.376, 8.685, 18.813], [-4.788, 4.831, 18.705], [1.125, 2.307, 21.088], [-3.111, 5.303, 20.728], [-1.681, 1.282, 20.577], [-4.611, 9.423, 20.669], [-6.028, 4.3, 20.979], [-0.189, 6.37, 21.06], [1.761, 4.798, 20.043], [-2.184, 7.978, 20.055], [-0.726, 3.899, 20.022], [-7.899, 5.967, 19.886], [-5.46, 6.801, 20.175], [-4.02, 2.716, 19.97], [-5.621, 6.764, 23.057], [-1.239, 3.707, 22.892], [4.506, 5.737, 22.765], [-2.736, 7.784, 22.804], [0.212, 8.805, 23.104], [1.611, 4.758, 23.057], [-4.79, 9.364, 23.544], [-0.872, 6.173, 23.724], [0.608, 2.025, 23.774], [-2.194, 10.262, 23.676], [-3.305, 5.252, 23.664], [2.503, 7.323, 23.609]]}, "structure_relaxed_in_r2scan": {"lattice_angstrom": [[4.319, 6.108, 0.0], [-8.638, 6.108, 0.0], [1.121, -0.241, 41.052]], "species": ["Cu", "Cu", "Sc", "Cu", "Sc", "Sc", "Cu", "Cu", "Sc", "Sc", "Sc", "Cu", "Cu", "Cu", "As", "Cu", "Sc", "Sc", "Sc", "Sc", "In", "As", "As", "Sc", "In", "As", "Sc", "Sc", "As", "As", "In", "In", "As", "As", "As", "In", "In", "In", "In", "As", "In", "As", "In", "As", "In", "As", "In", "As", "In", "As", "In", "As", "In", "As", "In", "As", "In", "As", "In", "As", "In", "As", "In", "As", "In", "As", "In", "As", "In", "As", "In", "As", "In", "As", "In", "As", "As", "In", "In", "As", "In", "In", "In", "In", "As", "In", "As", "In", "Sc", "Sc", "As", "As", "Sc", "In", "Sc", "As", "As", "Sc", "As", "Sc", "Cu", "Cu", "As", "Sc", "Sc", "Cu", "As", "Cu", "Cu", "Cu", "Sc", "Sc", "Sc", "Sc", "Sc", "Sc", "Cu", "Cu", "Cu", "Cu", "Cu", "Cu", "Sc", "Sc", "Sc", "Sc", "Sc", "Sc", "Cu", "Cu", "Cu", "Cu", "Cu", "Cu", "Sc", "Sc", "Sc", "Sc", "Sc", "Sc", "Cu", "Cu", "Cu", "Cu", "Cu", "Cu"], "cartesian_positions_angstrom": [[-5.416, 7.449, -15.953], [0.506, 9.506, -15.806], [-0.322, 6.846, -15.432], [2.046, 5.526, -15.905], [0.997, 3.097, -15.305], [-1.808, 11.025, -15.255], [-3.966, 12.562, -15.714], [-2.495, 8.468, -15.885], [-4.669, 9.846, -15.196], [-3.337, 6.036, -14.89], [2.565, 7.869, -14.797], [-1.377, 4.318, -15.798], [-6.548, 7.218, -13.758], [-2.56, 9.151, -13.461], [-1.657, 6.869, -12.843], [0.252, 2.571, -12.751], [0.144, 8.759, -13.088], [-4.352, 7.76, -12.067], [0.868, 5.589, -12.728], [-4.255, 11.766, -12.615], [-5.479, 5.163, -12.423], [-6.132, 9.625, -12.944], [2.502, 7.683, -12.051], [-2.03, 4.364, -12.017], [-2.612, 9.57, -10.304], [-4.024, 5.691, -10.167], [-0.395, 2.024, -9.748], [-1.641, 6.898, -10.036], [0.037, 4.687, -10.1], [-4.289, 11.526, -9.882], [0.456, 9.042, -10.003], [2.617, 3.271, -10.056], [-2.209, 1.701, -7.728], [-6.553, 7.858, -7.635], [-2.115, 7.646, -7.546], [-4.4, 6.264, -7.512], [0.094, 6.024, -7.584], [0.03, 0.131, -7.342], [-2.16, 9.162, -5.399], [-4.319, 4.581, -5.399], [-6.478, 9.162, -5.399], [-4.319, 10.689, -5.399], [-2.16, 3.054, -5.399], [0.0, 4.581, -5.399], [-4.319, 6.108, -3.239], [-2.16, 7.635, -3.239], [-8.638, 6.108, -3.239], [-6.478, 7.635, -3.239], [0.0, 6.108, -3.239], [-2.16, 1.527, -3.239], [-2.16, 9.162, -1.08], [-4.319, 4.581, -1.08], [-6.478, 9.162, -1.08], [-4.319, 10.689, -1.08], [-2.16, 3.054, -1.08], [0.0, 4.581, -1.08], [-4.319, 6.108, 1.08], [-2.16, 7.635, 1.08], [-8.638, 6.108, 1.08], [-6.478, 7.635, 1.08], [0.0, 6.108, 1.08], [-2.16, 1.527, 1.08], [-2.16, 9.162, 3.239], [-4.319, 4.581, 3.239], [-6.478, 9.162, 3.239], [-4.319, 10.689, 3.239], [-2.16, 3.054, 3.239], [0.0, 4.581, 3.239], [-4.319, 6.108, 5.399], [-2.16, 7.635, 5.399], [-8.638, 6.108, 5.399], [-6.478, 7.635, 5.399], [0.0, 6.108, 5.399], [-2.16, 1.527, 5.399], [2.122, 3.065, 7.492], [-4.246, 4.527, 7.536], [-4.334, 10.651, 7.576], [-2.027, 3.047, 7.607], [-2.102, 9.085, 7.69], [0.024, 4.704, 7.625], [-0.221, 6.689, 9.477], [-6.957, 7.444, 9.582], [-4.397, 6.062, 9.642], [3.441, 5.501, 9.926], [-2.174, 1.76, 9.965], [-2.602, 8.196, 10.495], [1.926, 3.514, 11.412], [-2.826, 10.892, 11.504], [0.113, 1.357, 12.079], [-5.233, 7.389, 12.196], [-4.228, 4.826, 12.146], [-0.732, 6.924, 12.324], [-2.965, 2.521, 12.545], [-0.499, 4.253, 12.614], [-2.725, 6.185, 13.934], [-3.627, 8.929, 13.856], [2.608, 6.341, 13.57], [2.379, 3.734, 14.131], [-6.96, 7.177, 14.362], [-5.804, 4.527, 14.37], [-4.185, 11.497, 14.929], [-4.801, 7.32, 15.353], [-3.426, 3.108, 15.272], [0.482, 6.528, 15.047], [-0.649, 1.732, 15.679], [-1.052, 4.226, 15.244], [-1.741, 6.184, 16.48], [-3.671, 9.526, 16.241], [2.141, 2.634, 16.46], [-4.109, 5.192, 16.359], [-6.693, 6.142, 17.234], [3.363, 5.125, 17.724], [-0.924, 8.625, 17.418], [0.451, 4.369, 17.628], [-2.368, 3.472, 17.877], [-3.842, 7.37, 17.979], [-1.428, 6.024, 18.796], [-0.035, 1.778, 18.394], [1.23, 6.89, 18.402], [-2.987, 9.924, 18.583], [-6.192, 8.757, 18.746], [-4.711, 4.825, 18.715], [1.153, 2.307, 20.971], [-3.113, 5.374, 20.775], [-1.618, 1.256, 20.539], [-4.568, 9.43, 20.71], [-6.0, 4.314, 20.954], [-0.138, 6.383, 20.968], [1.84, 4.81, 20.02], [-2.168, 7.991, 20.079], [-0.791, 3.886, 20.034], [-7.94, 5.911, 19.888], [-5.434, 6.811, 20.123], [-3.9, 2.76, 19.991], [-5.7, 6.752, 23.034], [-1.355, 3.66, 22.842], [4.44, 5.695, 22.858], [-2.798, 7.785, 22.905], [0.13, 8.745, 23.06], [1.523, 4.706, 23.087], [-4.953, 9.3, 23.565], [-0.893, 6.119, 23.703], [0.603, 2.074, 23.754], [-2.128, 10.282, 23.671], [-3.454, 5.205, 23.662], [2.419, 7.284, 23.61]]}}], "notes_on_the_results": {"notes": ["in cells 1, 2 and 3 the two interfaces together are rich in the semiconductor's anions, as the search could choose among a face's endings and add atoms; a real contact with fewer to draw on could have another barrier", "at electron barriers under 0.11 eV the Fermi level is inside r²SCAN's own conduction band, whose electrons may hold the barrier up", "in all of its cells the two crystals have mixed, so the interface isn't abrupt: the barrier there is that of the mixed layer found, and not of the contact's own crystal and face, and the interface energy includes the heat of that reaction, as far as this thin cell and short search let it go", "the search could add or remove atoms at the chemical potentials given, as if from a reservoir, and the interface energy includes what that gained; had the two crystals been their only source, with pure elements left over, the same cells would give −0.74 J/m², or less if those elements reacted in turn", "in cell 3 the thin contact has sheared, changed its structure or lost its order, as most atoms in its middle have left its crystal's sites, and the interface energy includes what that gained"]}, "run_times": ["structure search with the learned potential PET-MAD, 3 runs (97 to 146 atoms): 656 to 832 s each on 16 vCPUs (AMD EPYC).", "r²SCAN relaxation in our DFT code, 3 runs (97 to 146 atoms): 140 to 303 s each on 16 vCPUs (AMD EPYC).", "r²SCAN single point in our DFT code (97 atoms): 465 s on 16 vCPUs (AMD EPYC).", "r²SCAN single point in our DFT code (146 atoms): 216 s on 16 vCPUs (Intel Xeon).", "r²SCAN single point in our DFT code (146 atoms): 194 s on 60 vCPUs (AMD EPYC)."]}